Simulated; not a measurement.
{"formula": "AgRhSnS4", "space_group": "Imma", "property": "dielectric response", "method": {"name": "r²SCAN perturbation theory, at 0 K", "program": "dft", "known_error": "In our tests against measurements, in r²SCAN, electronic permittivities over 5, in transition metals' compounds, were typically 16% too high (12 crystals), and static ones under 20 in those compounds were 13% off (10, mostly measured at room temperature)."}, "notes": ["In our tests on crystals that have gaps under 1.5 eV and no Pb or Bi, the electronic permittivity was up to 40% off.", "The indices and the reflectance, at normal incidence, hold well below the gap and above the vibrations, and the polarisability is by Clausius and Mossotti's relation. A single permittivity is a mean over directions, and the single index and the reflectance follow from the mean electronic permittivity. The principal indices are listed lowest first, and the birefringence is their spread.", "Tensors have x along a and y in the plane of a and b, and a Born tensor is that of the atom at its site's listed position, with a row for each direction of the field. An element's sites are numbered in the structure's order.", "The listed frequencies are harmonic, at Γ and transverse, with each degenerate set given once. Stability away from Γ wasn't calculated.", "The values leave out spin–orbit coupling.", "The remaining notes are on the crystal's structure and ground state.", "r²SCAN puts Cu's and Ag's filled d levels too high, so such a compound's gap is typically 0.6 to 1.1 eV too narrow, and can close."], "caution": "Some of these results are doubtful; see the notes after them.", "structure": {"cell": {"a": 7.308, "b": 7.472, "c": 10.41}, "sites": [["Ag", "4e", 0, 0.25, 0.6405], ["Rh", "4c", 0.25, 0.25, 0.25], ["Sn", "4a", 0, 0, 0], ["S", "8h", 0, 0.041, 0.2434], ["S", "8i", 0.242, 0.25, 0.0204]], "relaxed_in": "r²SCAN", "starting_structure": "a guess, made by putting other elements into another crystal's structure, and relaxing or resizing it with learned potentials"}, "values": {"static_permittivity": 13.1, "electronic_permittivity": 9.88, "ionic_permittivity": 3.2, "refractive_index": 3.14, "principal_refractive_indices": [3.09, 3.147, 3.194], "birefringence": 0.105, "reflectance_below_the_gap": 0.268, "electronic_polarisability_Å3_per_formula_unit": 25.4, "static_permittivity_tensor": [[12.3, 0, 0], [0, 14.1, 0], [0, 0, 12.8]], "electronic_permittivity_tensor": [[10.2, 0, 0], [0, 9.55, 0], [0, 0, 9.9]], "born_charges_e": [{"site": "Ag", "mean": 0.83, "tensor": [[0.6, 0, 0], [0, 0.93, 0], [0, 0, 0.95]]}, {"site": "Rh", "mean": 0.04, "tensor": [[1.22, 0, 0.06], [0, -0.61, 0], [0.01, 0, -0.5]]}, {"site": "Sn", "mean": 3.85, "tensor": [[3.21, 0, 0], [0, 4.74, 1.81], [0, 2.02, 3.6]]}, {"site": "S1", "mean": -0.89, "tensor": [[-1.4, 0, 0], [0, -0.86, -0.33], [0, -0.44, -0.42]]}, {"site": "S2", "mean": -1.46, "tensor": [[-1.11, 0, -0.04], [0, -1.67, 0], [-0.09, 0, -1.6]]}], "infrared_active_frequencies_cm-1": [79, 81, 82, 89, 105, 144, 169, 181, 187, 238, 248, 270, 277, 297, 300, 301, 332, 348, 354, 381], "permittivity_that_each_adds": [0.26, 0.03, 0.05, 0.16, 0.23, 0.21, 0.71, 0.48, 0.09, 0.13, 0.26, 0.13, 0.11, 0.0, 0.05, 0.14, 0.14, 0.02, 0.01, 0.0], "other_optical_frequencies_cm-1": [75, 77, 77, 79, 163, 215, 244, 269, 270, 278, 278, 279, 279, 290, 294, 329, 330, 338, 378], "highest_polar_longitudinal_frequency_cm-1": 381}, "ground_state": {"method": "r²SCAN", "program": "dft", "energy_above_hull_meV_per_atom": 0, "magnetic_order": "none"}, "notes_on_the_results": {"notes": ["The k-mesh may be coarse for the vibrations. It wasn't refined further, since a small error in their forces would change the static permittivity by under 4%.", "The least direct gap is only 1.32 eV in r²SCAN, whose gaps are usually too narrow, so the electronic permittivity and the figures that grow with it may be too large. In our tests r²SCAN's ε∞ was 7% above measurement in GaAs, but 29% in Cu₂O, whose band edge has d states.", "Of the 3.20 that the ions add to the mean permittivity, 0.71 comes from the vibration at 169 cm⁻¹ (kinetic energy 49% Sn, 26% Rh, 13% Ag and 11% S), 0.48 from that at 181 cm⁻¹ (47% Sn, 34% Rh and 13% S) and 0.26 from that at 248 cm⁻¹ (83% S and 15% Sn). The lowest vibration that adds 0.1 or more is at 79 cm⁻¹ (50% Ag and 40% Sn), and adds 0.26. The polar vibrations' mean frequency, weighted by what each adds and taken over inverse squares, is 141 cm⁻¹.", "The lowest optical vibration's kinetic energy is 98% Ag, and the highest one's 93% S.", "The structure's symmetry forbids piezoelectricity."]}, "run_times": {"this_property": ["r²SCAN DFPT Γ-point phonons, permittivity and Born charges with their ground state (14 atoms, 72 k-points, further k-points of its own for the field's response): 91 s on 16 vCPUs (AMD EPYC)."]}}